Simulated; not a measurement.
{"formula": "Sr2FeF6", "space_group": "P2_1/c", "property": "band gap and magnetic moments under pressure", "method": {"name": "r²SCAN+U (U = 2.5 eV on Fe), from cells of slightly less and more volume with the shape and atoms relaxed, at 0 K", "program": "dft", "known_error": "In our tests of r²SCAN on nine mostly stiff crystals without moments, the gap's dE/d ln V was on average 1.0 eV from the measured one and its dE/dP 7 meV per GPa, though a soft crystal's error per GPa can be many times that, and those tests say nothing of a magnet's slopes."}, "notes": ["The remaining notes are on the crystal's structure and ground state.", "In our tests on five chlorides and bromides, the gap in r²SCAN with a U was up to 1.5 eV too narrow. We have tested no fluoride, whose gap may be several eV too narrow.", "r²SCAN+U can choose the wrong magnetic order, or give one to a crystal that really has none."], "caution": "Some of these results are doubtful; see the notes after them.", "structure": {"cell": {"a": 5.436, "b": 6.588, "c": 9.025, "beta": 123.25}, "sites": [["Sr", "4e", 0.2843, 0.1063, 0.7405], ["Fe", "2a", 0, 0, 0], ["F", "4e", 0.1201, 0.0453, 0.2475], ["F", "4e", 0.2008, 0.7077, 0.0641], ["F", "4e", 0.3727, 0.1516, 0.0519]], "relaxed_in": "r²SCAN+U (U = 2.5 eV on Fe)", "starting_structure": "a calculated one from the Alexandria database"}, "values": {"gap_slope_with_pressure_meV_per_GPa": -3.4, "gap_slope_with_log_volume_eV": 0.13, "least_direct_gap_slope_with_log_volume_eV": 0.14, "log_moment_slope_with_log_volume": -0.02, "hydrostatic_bulk_modulus_GPa": 39.1}, "ground_state": {"method": "r²SCAN+U", "program": "dft", "energy_above_hull_meV_per_atom": 66, "band_gap_eV": 3.56, "magnetic_order": "ferromagnetic", "kind_of_order_is_decided_in_this_method": false}, "notes_on_the_results": {"notes": ["With 2% less and more volume (steps of 0.02 in ln V), and the shape and atoms relaxed, in the same magnetic order, the pressure changes by +0.80 and −0.76 GPa, which is a bulk modulus of 39.1 GPa. Each 1% of volume changes a by 0.80%, b by −0.06% and c by 0.46%, and the angles too.", "The r²SCAN+U gap changes by −4 meV when squeezed and by +1 meV when stretched, so dE/d ln V is 0.13 eV and dE/dP is −3.4 meV per GPa. The two sides differ, so that slope is rough.", "The gap stays direct, so the least direct gap has nearly the same slope.", "The integral of the spin density's size, which is 0.45 μB per atom, changes by +0.03% when squeezed and by −0.03% when stretched, so d ln m/d ln V is −0.02. The net moment doesn't change.", "A slope of under 1 eV in the volume is within the method's error, so even its sign is unsure.", "The remaining notes are on the crystal's structure and ground state.", "The magnetic order is undecided, since the lowest states are too close to rank with confidence."]}, "run_times": {"this_property": ["r²SCAN+U relaxation in a fixed cell, 9 runs (18 atoms, 144 k-points, spin-polarised): from 28 s (1 step) to 71 s (5 steps) on 16 vCPUs (AMD EPYC), summing to 6.8 min.", "r²SCAN+U single point with band energies, 3 runs (18 atoms, 144 k-points, bands at 62 k-points, spin-polarised): 31 to 33 s each on 16 vCPUs (AMD EPYC), summing to 96 s.", "Together these used 2.2 vCPU-hours."]}}